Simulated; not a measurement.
{"formula": "CoPt3O6", "space_group": "Cmmm", "property": "refractive index and optical absorption", "method": {"name": "r²SCAN+U by independent particles, moved to HSE06's gap, without excitons, local fields, phonons or spin–orbit coupling", "program": "dft", "known_error": "We have no test on magnets, and in our tests on 54 other crystals with direct gaps over 1.2 eV, it missed the refractive index measured below the gap by 3% on average."}, "notes": ["Spin–orbit coupling, which is left out, narrows the band gap by an estimated 0.05 eV, and may move the onsets by as much.", "HSE06 can hold up moments and open a false gap in a compound that is really a metal, as many with one d electron or a mixed valence are.", "The onsets share the error of HSE06's gap. In our tests on 44 magnetic insulators of 3d metals, HSE06 missed the measured gap, mostly an edge of absorption, by 0.7 eV on average, and was usually too wide.", "The remaining notes are on the crystal's structure and ground state.", "In our tests on oxides, the gap in r²SCAN with a U missed measured ones by 0.5 eV on average, and was about as often too wide as too narrow.", "r²SCAN+U can choose the wrong magnetic order, or give one to a crystal that really has none."], "caution": "Some of these results are doubtful; see the notes after them.", "structure": {"cell": {"a": 7.067, "b": 9.928, "c": 3.187}, "sites": [["Co", "2a", 0, 0, 0], ["Pt", "2b", 0.5, 0, 0], ["Pt", "4f", 0.25, 0.25, 0.5], ["O", "4j", 0, 0.1482, 0.5], ["O", "8p", 0.2133, 0.3725, 0]], "relaxed_in": "r²SCAN+U (U = 2.3 eV on Co)", "starting_structure": "a calculated one from the Materials Project"}, "values": {"refractive_index_at_long_wavelengths": 3.03, "electronic_permittivity": 9.19, "refractive_index_at_589_nm": 2.95, "refractive_index_at_589_nm_by_polarisation": {"along a": 3.1, "along b": 3.18, "along c": 2.7}, "birefringence_at_long_wavelengths": 0.467, "birefringence_at_589_nm": 0.472, "abbe_number": null, "onset_of_direct_absorption_at_1_per_μm_eV": 1.5, "onset_above_band_gap_eV": 0.22, "onset_of_direct_absorption_at_10_per_μm_eV": 1.71, "direct_absorption_at_589_nm_per_μm": 7.6, "efficiency_of_an_ideal_solar_cell_0.5_μm_thick_by_direct_absorption_percent": 27.1}, "ground_state": {"method": "r²SCAN+U", "program": "dft", "energy_above_hull_meV_per_atom": 0, "magnetic_order": "antiferromagnetic"}, "notes_on_the_results": {"notes": ["Every transition is moved up by 0.80 eV, which makes the least direct gap 1.33 eV, as in HSE06. The band gap in HSE06 is 1.28 eV, and without phonons nothing is absorbed between the two.", "The transition across r²SCAN+U's least direct gap is forbidden or nearly so: its Kane energy 2|p|²/m is under 0.01 eV. No transition at that point up to 3.0 eV higher has a mean Kane energy of 1 eV.", "Some polarisation reaches 1 per μm at 1.48 eV, and each has done so by 1.73 eV. But they don't all reach it at once until 2.63 eV. By axis, it is first reached at 1.50 eV along a, 1.72 eV along b and 1.48 eV along c.", "Up to 8 eV, the mean ε₂, smoothed, has peaks of 4.6 at 1.8 eV, 11 at 3.6 eV and 8.8 at 5.3 eV.", "Light of 589 nm lies above the direct gap, so the index there is the real part of a complex one, which we haven't tested and which can change fast with the wavelength. The mean index rises by 0.4518 from 656 to 486 nm, for an Abbe number of 4.3, which doesn't count, since the crystal absorbs at or near those wavelengths.", "Sunlight (AM1.5G) offers 36.3 mA/cm² above the band gap of 1.28 eV, of which a film 500 nm thick on a mirror, with no reflection at its front, absorbs 30.0. With only the radiative loss of a perfect absorber with that gap, a film's efficiency would be 27.1%. That is as uncertain as the absorption near the edge.", "The shift exceeds the gap that it corrects, so the strength of the absorption near the edge is uncertain. Where that absorption is strong, the index is uncertain too, even at long wavelengths. In a magnet one shift for all transitions is crude, and those within an ion's own shell, which colour many such crystals, are missing. If p, d or f levels of Pt form a band edge, spin–orbit coupling mixes them, which can brighten a weak or forbidden transition, though not one that parity forbids, and can shrink the spread between polarisations."]}, "run_times": {"this_property": ["HSE06 single point with band energies (20 atoms, 45 k-points, bands at 4 k-points, spin-polarised): 2.7 min on 16 vCPUs (AMD EPYC).", "r²SCAN+U single point with independent-particle optics, 2 runs (20 atoms, 180 k-points, spin-polarised): 16 s (1 k-point for the optics, 65 empty bands) and 17 min (93 empty bands) on 16 vCPUs.", "Together these used 5.3 vCPU-hours."]}}